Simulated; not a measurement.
{"formula": "CaCu3Ga4", "space_group": "P4/mmm", "property": "plasma frequency and Fermi velocity", "method": {"name": "r²SCAN", "program": "The DFT code and BoltzTraP2 26.3.1", "known_error": "In our tests on 28 metals, its plasma frequencies missed the measured ones by 13% in the median and were mostly too high, most of all in the magnets Fe and FeSn, at 1.7 and 2.6 times the measured."}, "notes": ["BoltzTraP2 interpolated the bands from 918 irreducible k-points. The sums over the Fermi surface are at 300 K, without spin–orbit coupling. The plasma frequency is Drude's, unscreened. All electrons are taken to have one mean free path λ, which isn't calculated. Correlations that make electrons heavier are left out."], "structure": {"cell": {"a": 4.078, "c": 8.095}, "sites": [["Ca", "1a", 0, 0, 0], ["Cu", "1b", 0, 0, 0.5], ["Cu", "2h", 0.5, 0.5, 0.1494], ["Ga", "4i", 0, 0.5, 0.3239]], "relaxed_in": "r²SCAN", "starting_structure": "a calculated one from the Alexandria database"}, "values": {"plasma_frequency_eV": 6.86, "rms_fermi_velocity_1e5_m_per_s": 9.26, "resistivity_times_mean_free_path_1e-16_ohm_m2": 10.2, "lowest_plasma_frequency_eV": 5.03, "highest_plasma_frequency_eV": 7.61, "resistivity_times_mean_free_path_along_best_axis_1e-16_ohm_m2": 8.43, "resistivity_times_mean_free_path_along_worst_axis_1e-16_ohm_m2": 17.6}, "ground_state": {"method": "r²SCAN", "program": "dft", "energy_above_hull_meV_per_atom": 75, "magnetic_order": "none"}, "notes_on_the_results": {"notes": ["The plasma frequency is 7.61 eV in the ab plane and 5.03 along c, with a root mean square of 6.86. On their own k-mesh, these sums have 0.35 states per eV and atom at the Fermi level.", "The resistivity times λ is 8.43 × 10⁻¹⁶ Ω m² in the ab plane and 17.6 along c, with a harmonic mean of 10.2."]}, "run_times": {"this_property": ["r²SCAN single point with band energies, 2 runs (8 atoms, 384 k-points): 17 s (bands at 160 k-points) and 20 s (bands at 65 k-points) on 4 vCPUs (AMD EPYC).", "r²SCAN single point with band energies, 5 runs (8 atoms, 384 k-points): from 12 s to 17 s (both of those: bands at 320 k-points) on 16 vCPUs (AMD EPYC), summing to 72 s.", "BoltzTraP2, band interpolation and Boltzmann transport, 4 runs (8 atoms, 6 bands): from 19 s (160 irreducible k-points) to 24 s (65 irreducible k-points) on 4 vCPUs (AMD EPYC), summing to 85 s.", "Together these used 27 vCPU-minutes."]}}